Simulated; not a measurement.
{"formula": "BaIrZn2Al", "space_group": "P4/mmm", "property": "plasma frequency and Fermi velocity", "method": {"name": "r²SCAN", "program": "The DFT code and BoltzTraP2 26.3.1", "known_error": "In our tests on 28 metals, its plasma frequencies missed the measured ones by 13% in the median and were mostly too high, most of all in the magnets Fe and FeSn, at 1.7 and 2.6 times the measured."}, "notes": ["BoltzTraP2 interpolated the bands from 1100 irreducible k-points. The sums over the Fermi surface are at 300 K, without spin–orbit coupling. The plasma frequency is Drude's, unscreened. All electrons are taken to have one mean free path λ, which isn't calculated. Correlations that make electrons heavier are left out."], "values": {"plasma_frequency_eV": 3.1, "rms_fermi_velocity_1e5_m_per_s": 5.73, "resistivity_times_mean_free_path_1e-16_ohm_m2": 33.9, "lowest_plasma_frequency_eV": 2.92, "highest_plasma_frequency_eV": 3.43, "resistivity_times_mean_free_path_along_best_axis_1e-16_ohm_m2": 28.9, "resistivity_times_mean_free_path_along_worst_axis_1e-16_ohm_m2": 37.0}, "structure": {"cell": {"a": 4.932, "c": 4.728}, "sites": [["Ba", "1a", 0, 0, 0], ["Ir", "1d", 0.5, 0.5, 0.5], ["Zn", "2e", 0, 0.5, 0.5], ["Al", "1c", 0.5, 0.5, 0]], "relaxed_in": "r²SCAN", "starting_structure": "a calculated one from the Alexandria database"}, "ground_state": {"method": "r²SCAN", "program": "dft", "energy_above_hull_meV_per_atom": 53, "magnetic_order": "none"}, "notes_on_the_results": {"notes": ["The plasma frequency is 2.92 eV in the ab plane and 3.43 along c, with a root mean square of 3.10. On their own k-mesh, these sums have 0.26 states per eV and atom at the Fermi level.", "The resistivity times λ is 37.0 × 10⁻¹⁶ Ω m² in the ab plane and 28.9 along c, with a harmonic mean of 33.9."]}, "run_times": {"this_property": ["r²SCAN single point with band energies, 5 runs (5 atoms, 384 k-points): from 18 s (bands at 75 k-points) to 27 s (bands at 320 k-points) on 4 vCPUs (Intel Xeon), summing to 1.7 min.", "r²SCAN single point with band energies, 2 runs (5 atoms, 384 k-points): 7 s (bands at 420 k-points) and 9 s (bands at 1,100 k-points) on 16 vCPUs (AMD EPYC).", "BoltzTraP2, band interpolation and Boltzmann transport, 4 runs (5 atoms, 2 bands): from 7 s (75 irreducible k-points) to 13 s (1,100 irreducible k-points) on 4 vCPUs (Intel Xeon), summing to 34 s.", "Together these used 13 vCPU-minutes."]}}